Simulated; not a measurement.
{"formula": "Sc4Ni2Cu3", "space_group": "P-3m1", "property": "relaxed structure and formation energy", "method": {"name": "r²SCAN", "program": "dft", "known_error": "On alloys and other crystals with few anions or none in our tests, it missed measured formation enthalpies by 0.05 eV per atom and volumes by 1.5% on average. Its competing phases and elements may have used any of our builds. Put on one zero, their energies agreed within 0.13 meV per atom in nine of ten, but about one magnetic run in fifty ended in another state."}, "notes": ["A learned potential took the relaxation's first steps, and DFT finished it. No distortion of lower symmetry was looked for, except any that an order of spins or orbitals brings, so the crystal may be unstable against one.", "The hull is built from a list of measured and predicted phases of these elements, in the same method. Most of those were relaxed by a learned potential and then loosely by DFT, which in a few left the potential's cell as it was.", "In our tests the cohesive energies of 22 transition metals missed by 0.4 eV per atom on average, and a compound carries its elements' errors in proportion.", "The states at the Fermi level are averaged over about 0.1 eV.", "A label such as Sc1 counts that element's sites, in the structure's order.", "The formation energy is relative to hcp Sc (ferromagnetic in r²SCAN, unlike the real metal; the moments lower that metal by about 40 meV per Sc atom), ferromagnetic fcc Ni and fcc Cu.", "Our list of phases has no other structure of this formula, so none was compared."], "values": {"formation_energy_eV_per_atom": -0.284, "energy_above_hull_meV_per_atom": 66, "cohesive_energy_eV_per_atom": 4.41, "band_gap_eV": 0.0, "states_at_fermi_level_per_eV_per_atom": 0.63, "unenhanced_sommerfeld_coefficient_mJ_per_K2_per_mol_of_atoms": 1.49, "density_g_per_cm3": 5.7, "volume_Å3_per_atom": 15.8, "magnetic_order": "none", "dimensions_of_bonding": 3, "is_polar": false, "nearest_neighbours_Å": {"Cu–Cu": 2.52, "Ni–Cu": 2.59, "Sc–Ni": 2.61, "Sc–Cu": 2.71}, "neighbours": {"Sc1": "3 Ni at 2.79 Å, 7 Cu (1 at 2.86, 3 at 2.88 and 3 at 2.94 Å) and 4 Sc (1 at 2.91 and 3 at 3.13 Å)", "Sc2": "4 Ni (3 at 2.61 and 1 at 2.65 Å), 4 Cu (3 at 2.71 and 1 at 3.38 Å) and 6 Sc (3 at 3.13 and 3 at 3.21 Å)", "Ni": "4 Cu (1 at 2.59 and 3 at 3.01 Å) and 7 Sc (3 at 2.61, 1 at 2.65 and 3 at 2.79 Å)", "Cu1": "8 Sc (6 at 2.71 and 2 at 2.86 Å) and 6 Ni at 3.01 Å", "Cu2": "3 Cu at 2.52 Å, 1 Ni at 2.59 Å and 7 Sc (3 at 2.88, 3 at 2.94 and 1 at 3.38 Å)"}, "lowest_mixture_of_other_formulas": [{"formula": "Sc3Ni2Cu", "space_group": "P4/mmm", "share_of_atoms": 0.667, "formation_energy_eV_per_atom": -0.402, "structure_is_from": "Alexandria"}, {"formula": "ScCu2", "space_group": "I4/mmm", "share_of_atoms": 0.333, "formation_energy_eV_per_atom": -0.245, "structure_is_from": "the Materials Project"}], "energy_above_that_mixture_meV_per_atom": 66}, "structure": {"cell": {"a": 4.364, "c": 8.62}, "sites": [["Sc", "2c", 0, 0, 0.3313], ["Sc", "2d", "1/3", "2/3", 0.1154], ["Ni", "2d", "1/3", "2/3", 0.8079], ["Cu", "1a", 0, 0, 0], ["Cu", "2d", "1/3", "2/3", 0.5079]], "relaxed_in": "r²SCAN", "before_relaxation": {"source": "a calculated one from the Alexandria database", "space_group": "P-3m1", "cell": {"a": 4.407, "c": 8.657}, "sites": [["Sc", "2c", 0, 0, 0.3307], ["Sc", "2d", "1/3", "2/3", 0.1149], ["Ni", "2d", "1/3", "2/3", 0.807], ["Cu", "1a", 0, 0, 0], ["Cu", "2d", "1/3", "2/3", 0.5049]]}}, "notes_on_the_results": {"notes": ["No lower state came from starting with parallel or opposed spins."]}, "run_times": {"relaxation_and_ground_state": ["The learned potential PET-OMat, first guess at the structure, which DFT may not use (9 atoms): 12 s on 4 vCPUs (AMD EPYC).", "r²SCAN single point, 8 runs (9 atoms): from 9 s (243 k-points, light settings) to 26 s (243 k-points, spin-polarised, light settings) on 4 vCPUs (AMD EPYC), summing to 1.9 min.", "r²SCAN single point, 4 runs (18 atoms, 128 k-points, spin-polarised, light settings): 11 to 23 s each on 16 vCPUs (AMD EPYC), summing to 77 s.", "r²SCAN relaxation (9 atoms, 375 k-points, 5 steps): 10 s on 16 vCPUs (AMD EPYC).", "r²SCAN single point with band energies (9 atoms, 405 k-points, bands at 208 k-points): 8 s on 16 vCPUs (AMD EPYC).", "Together these used 34 vCPU-minutes."]}}